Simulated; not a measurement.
{"formula": "B2O3", "space_group": "C2/m", "property": "relaxed structure and formation energy", "method": {"name": "r²SCAN+rVV10", "program": "dft", "known_error": "On crystals of molecules or chains in our tests, it missed measured formation enthalpies by 0.07 eV per atom and volumes by 3% on average. Its competing phases and elements may have used any of our builds. Put on one zero, their energies agreed within 0.13 meV per atom in nine of ten, but about one magnetic run in fifty ended in another state."}, "notes": ["A learned potential took the relaxation's first steps, and DFT finished it. No distortion of lower symmetry was looked for, except any that an order of spins or orbitals brings, so the crystal may be unstable against one.", "The hull is built from a list of measured and predicted phases of these elements, in the same method. Most of those were relaxed by a learned potential and then loosely by DFT, which in a few left the potential's cell as it was.", "A label such as B1 counts that element's sites, in the structure's order.", "The formation energy is relative to α-rhombohedral B and O₂ molecules.", "The gap in r²SCAN+rVV10 is typically 20 to 30% too narrow, by our tests."], "structure": {"cell": {"a": 10.559, "b": 2.396, "c": 7.39, "beta": 94.79}, "sites": [["B", "4i", 0.1355, 0, 0.3215], ["B", "4i", 0.3367, 0, 0.1619], ["O", "4i", 0.1291, 0, 0.9148], ["O", "4i", 0.2628, 0, 0.3039], ["O", "4i", 0.429, 0, 0.6685]], "relaxed_in": "r²SCAN+rVV10", "before_relaxation": {"source": "a calculated one from the Alexandria database", "space_group": "C2/m", "cell": {"a": 11.457, "b": 2.413, "c": 8.448, "beta": 96.03}, "sites": [["B", "4i", 0.1291, 0, 0.3212], ["B", "4i", 0.3188, 0, 0.1727], ["O", "4i", 0.1424, 0, 0.886], ["O", "4i", 0.2424, 0, 0.2854], ["O", "4i", 0.428, 0, 0.6586]]}}, "values": {"formation_energy_eV_per_atom": -2.463, "energy_above_hull_meV_per_atom": 119, "cohesive_energy_eV_per_atom": 6.69, "band_gap_eV": 5.35, "gap_is_direct": false, "least_direct_gap_eV": 6.06, "density_g_per_cm3": 2.48, "volume_Å3_per_atom": 9.32, "magnetic_order": "none", "dimensions_of_bonding": 1, "is_polar": false, "nearest_neighbours_Å": {"B–O": 1.36}, "neighbours": {"B1": "3 O (1 at 1.36 and 2 at 1.38 Å)", "B2": "3 O (1 at 1.36 and 2 at 1.39 Å)", "O1": "2 B at 1.39 Å (120° apart)", "O2": "2 B at 1.36 Å (135° apart)", "O3": "2 B at 1.38 Å (120° apart)"}, "lowest_mixture_of_other_formulas": [{"formula": "BO3", "space_group": "P3_2", "share_of_atoms": 0.753, "formation_energy_eV_per_atom": -0.704, "structure_is_from": "the Materials Project"}, {"formula": "B6O", "space_group": "R-3m", "share_of_atoms": 0.247, "formation_energy_eV_per_atom": -0.763, "structure_is_from": "the Materials Project"}], "energy_above_that_mixture_meV_per_atom": -1745}, "measured": ["Measured on B2O3 (phase not stated): band gap 9.0 eV.", "Measured on B2O3 (phase not stated): cohesive energy 3145.7 kJ/mol (298 K, enthalpy of atomisation at 298.15 K).", "Measured on B2O3 (hexagonal, P3121): cohesive energy 6.4718 eV per atom (0 K).", "Measured on B2O3 (phase not stated): cohesive energy 754.43 kcal/mol (single crystal, atomization enthalpy at 298.15 K).", "Measured on B2O3 (amorphous): density 1.81 g/cm³ (quenched glass).", "Measured on B2O3 (amorphous, vitreous): density 1.8766 g/cm³ (273 K).", "Measured on B2O3 (amorphous): density 1.844 g/cm³ (291 to 298 K).", "Measured on B2O3 (hexagonal, P3121): formation enthalpy -1272.8 kJ/mol (298 K).", "Measured on B2O3 (hexagonal, P3121): formation enthalpy -1272 kJ/mol.", "Measured on B2O3 (amorphous): optical gap 7.2 eV (UV absorption edge).", "Measured on B2O3 (P3121): volume 9.05 Å³/atom (diffraction)."], "notes_on_the_results": {"notes": ["Through its 3 O, each B shares corners with 3 B (B–O–B 120 to 135°).", "The strongest bonds, judged by their lengths, form chains, and the shortest contact between those is B–O at 2.68 Å.", "The crystal lies 119 meV per atom above another structure of this formula, a measured one (COD 2105403) in space group Cmc2_1, whose strongest bonds, judged by their lengths, form a three-dimensional network. That structure has a formation energy of −2.582 eV per atom and 7.4 Å³ per atom, and is listed with 10 atoms in its primitive cell. On its own mesh of k-points, that structure's gap is 9.4 eV in r²SCAN+rVV10.", "No moments survive from a start with parallel spins.", "The band gap is indirect, from the zone-boundary point k = (1, 0, −0.5) to a point near k = (0.05, 0.51, −0.48). The least direct gap lies at Γ. Here k is in the reciprocal axes of the conventional cell."]}, "run_times": {"relaxation_and_ground_state": ["The learned potential PET-MAD, first guess at the structure, which DFT may not use (10 atoms): 11 s on 4 vCPUs (Intel Xeon).", "r²SCAN+rVV10 single point (10 atoms, 120 k-points, spin-polarised): 14 s on 4 vCPUs (Intel Xeon).", "r²SCAN+rVV10 relaxation, 3 runs (10 atoms): from 5 s (120 k-points, 2 steps) to 9 s (432 k-points, 2 steps) on 16 vCPUs, summing to 23 s.", "r²SCAN+rVV10 single point with band energies (10 atoms, 120 k-points, bands at 169 k-points): 9 s on 16 vCPUs (Intel Xeon).", "r²SCAN+rVV10 single point with band energies, 2 runs (10 atoms, 120 k-points): 7 s (bands at 37 k-points) and 7 s (bands at 15 k-points) on 4 vCPUs (Intel Xeon).", "Together these used 11 vCPU-minutes."]}}